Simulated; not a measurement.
{"formula": "Rh3Bi2S2", "space_group": "C2/m", "property": "relaxed structure and formation energy", "method": {"name": "r²SCAN", "program": "dft", "known_error": "On compounds other than oxides and halides in our tests, it missed measured formation enthalpies by 0.06 eV per atom and volumes by 1.6% on average. Its competing phases and elements may have used any of our builds. Put on one zero, their energies agreed within 0.13 meV per atom in nine of ten, but about one magnetic run in fifty ended in another state."}, "notes": ["A learned potential took the relaxation's first steps, and DFT finished it. No distortion of lower symmetry was looked for, except any that an order of spins or orbitals brings, so the crystal may be unstable against one.", "The hull is built from a list of measured and predicted phases of these elements, in the same method. Most of those were relaxed by a learned potential and then loosely by DFT, which in a few left the potential's cell as it was.", "In our tests the cohesive energies of 22 transition metals missed by 0.4 eV per atom on average, and a compound carries its elements' errors in proportion.", "Without spin–orbit coupling, which lowers free atoms of Tl, Pb, Bi and Po, the cohesive energy is too high.", "The states at the Fermi level are averaged over about 0.1 eV.", "A label such as Rh1 counts that element's sites, in the structure's order.", "The formation energy is relative to fcc Rh, rhombohedral Bi and orthorhombic S₈.", "Our list of phases has no other structure of this formula, so none was compared."], "values": {"formation_energy_eV_per_atom": -0.424, "energy_above_hull_meV_per_atom": 11, "cohesive_energy_eV_per_atom": 4.25, "band_gap_eV": 0.0, "states_at_fermi_level_per_eV_per_atom": 0.3, "unenhanced_sommerfeld_coefficient_mJ_per_K2_per_mol_of_atoms": 0.7, "density_g_per_cm3": 9.34, "volume_Å3_per_atom": 20.08, "magnetic_order": "none", "formation_energy_with_spin_orbit_eV_per_atom": -0.376, "band_gap_with_spin_orbit_eV": 0.0, "states_at_fermi_level_with_spin_orbit_per_eV_per_atom": 0.37, "dimensions_of_bonding": 3, "is_polar": false, "nearest_neighbours_Å": {"Rh–S": 2.29, "Rh–Bi": 2.7}, "neighbours": {"Rh1": "2 S at 2.29 Å (180° apart), 4 Rh (2 at 2.84 and 2 at 2.85 Å) and 4 Bi (2 at 2.89 and 2 at 2.99 Å)", "Rh2": "2 S at 2.31 Å (178° apart), 4 Bi (2 at 2.76 and 2 at 2.98 Å) and 2 Rh at 2.85 Å", "Rh3": "2 S at 2.30 Å (161° apart), 4 Bi at 2.70 to 3.01 Å and 2 Rh at 2.84 Å", "Bi1": "6 Rh at 2.70 to 2.99 Å and 4 S (2 at 3.40 and 2 at 3.44 Å) [4 more S at 3.71 to 3.82 Å]", "Bi2": "6 Rh at 2.81 to 3.01 Å and 2 S at 3.37 Å [2 more S at 3.51 Å]", "S": "3 Rh (1 at 2.29, 1 at 2.30 and 1 at 2.31 Å) and 4 Bi at 3.37 to 3.51 Å"}, "shortest_distances_of_other_pairs_Å": {"Bi–Bi": 3.78}, "lowest_mixture_of_other_formulas": [{"formula": "BiRhS", "space_group": "P2_13", "share_of_atoms": 0.479, "formation_energy_eV_per_atom": -0.496, "structure_is_from": "the Materials Project"}, {"formula": "Rh17S15", "space_group": "Pm-3m", "share_of_atoms": 0.269, "formation_energy_eV_per_atom": -0.553, "structure_is_from": "the Materials Project"}, {"formula": "RhBi", "space_group": "P6_3/mmc", "share_of_atoms": 0.252, "formation_energy_eV_per_atom": -0.192, "structure_is_from": "the Materials Project"}], "energy_above_that_mixture_meV_per_atom": 11}, "structure": {"cell": {"a": 11.357, "b": 8.442, "c": 7.993, "beta": 132.8}, "sites": [["Rh", "4e", 0.25, 0.25, 0], ["Rh", "4g", 0, 0.2275, 0], ["Rh", "4i", 0.2336, 0, 0.7469], ["Bi", "4i", 0.0037, 0, 0.2514], ["Bi", "4i", 0.4874, 0, 0.2237], ["S", "8j", 0.2259, 0.2689, 0.6918]], "relaxed_in": "r²SCAN", "before_relaxation": {"source": "a calculated one from the Materials Project", "space_group": "C2/m", "cell": {"a": 11.357, "b": 8.435, "c": 7.984, "beta": 132.69}, "sites": [["Rh", "4e", 0.25, 0.25, 0], ["Rh", "4g", 0, 0.2274, 0], ["Rh", "4i", 0.2342, 0, 0.7475], ["Bi", "4i", 0.004, 0, 0.2523], ["Bi", "4i", 0.4873, 0, 0.2244], ["S", "8j", 0.2266, 0.2691, 0.692]]}}, "measured": ["The measured melting point is 1227 K, by differential thermal analysis (Peter, thesis, 2015).", "The measured heat capacity is 24.66 J/(K·mol of atoms), at room temperature, by relaxation calorimetry (Kaluarachchi et al., arXiv:1504.00685, 2015)."], "notes_on_the_results": {"notes": ["The values with spin–orbit coupling rest on a further run, with no atom moved. All the others leave it out. In our tests on four compounds of Pb, formation energies lay 0.12 eV per atom below measured enthalpies on average without the coupling, and 0.03 below with it. The coupling's change in the states at the Fermi level is only rough, above all near a band's edge, since its tetrahedra aren't corrected for the bands' curvature.", "Through its 4 S, Bi1 shares edges with 3 Bi, and corners with 2 Bi (Bi–S–Bi 77°). Through its 2 S, Bi2 shares an edge with 1 Bi, and corners with 2 Bi (Bi–S–Bi 77°). That count leaves out Rh.", "No lower state came from starting with parallel spins.", "Its electrons could fill whole bands, but these overlap the next by at least 0.80 eV."]}, "run_times": {"relaxation_and_ground_state": ["r²SCAN single point, 2 runs (14 atoms): 11 s (108 k-points, light settings) and 14 s (32 k-points, spin-polarised) on 4 vCPUs (AMD EPYC).", "r²SCAN single point, 3 runs (14 atoms): from 8 s (108 k-points, spin-polarised, light settings) to 16 s (7×7×7 k-mesh) on 16 vCPUs (AMD EPYC), summing to 33 s.", "r²SCAN relaxation (14 atoms, 180 k-points, 9 steps): 30 s on 16 vCPUs (AMD EPYC).", "r²SCAN single point with band energies (14 atoms, 180 k-points, bands at 237 k-points): 19 s on 16 vCPUs (AMD EPYC).", "r²SCAN single point with density of states (14 atoms, 4×4×4 k-mesh, 8×8×8 k-mesh for the density of states): 13 s on 16 vCPUs (AMD EPYC).", "r²SCAN+SOC single point with density of states (14 atoms, 4×4×4 k-mesh, 8×8×8 k-mesh for the density of states): 45 s on 16 vCPUs (AMD EPYC).", "Together these used 39 vCPU-minutes."]}}